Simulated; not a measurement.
{"reaction": "[PtCl₂(OH)₄]²⁻ + 2 H⁺ + 2 e⁻ ⇌ [PtCl₂(OH)₂]²⁻ + 2 H₂O", "what": "Reduction of Pt(IV) with 2 × chloride, at a net charge of −2, to Pt(II), with a proton for each electron", "ligand": {"name": "chloride", "as_a_neutral_molecule": "HCl", "SMILES_without_its_movable_protons,_and_with_its_donors_numbered": "[Cl-:1]"}, "about": "An equilibrium in water at 25 °C and infinite dilution, of the sort that decides what wet etches, cleans and polishes dissolve and keep in solution. A complex here has one central atom, and is given in its lowest form found, with whatever number of bound waters that has. Ions and ligands are crossed to fill series, so many of these species would really precipitate, polymerise or react further, or form too slowly to be seen, and none of that is considered.", "series": ["Reduction of M(IV) with 2 × chloride, at a net charge of −2, to M(II), with a proton for each electron", "Reduction of Pt(IV) with 2 × L, at a net charge of −2, to Pt(II), with a proton for each electron", "Reduction of Pt(IV) with n × chloride, at a net charge of −2, to Pt(II), with a proton for each electron", "Reduction of Pt(IV) with 2 × chloride, at a net charge of q, to Pt(II), with a proton for each electron"], "method": {"solvent": "There are two models of the water, both inside a continuum. The fuller one gives each solute 12 explicit outer waters, beyond any that are bound to its centre. The other has no outer waters. The continuum has no hydrogen bonds, and hydrates small or highly charged ions too weakly, so without outer waters a reaction that neutralises charge is often too favourable by many powers of ten.", "structures": "The learned potential OrbMol-v2, with a cheap continuum and corrections from DFT, searched the number of bound waters, the donors, the protons' places, the shape and the conformation. The lowest forms were then relaxed in B3LYP-D4 by PySCF, in C-PCM water with SMD's radii, with def2-SVP on H to F, def2-TZVP on heavier atoms (less the main groups' f functions), and diffuse functions on N, chalcogens and halogens. They were ranked by their free energy in ωB97M-V, the main method, less 8 kJ/mol for each bound water, which is our estimate of its gain from outer waters. The lowest was given outer waters, as were any close second and any likely form with one or two more bound waters, which may last only among outer ones. The lowest of those was then taken, by that method and the potential's vibrations, or by DFT's own where those were in doubt. It's used in every method. The model with no outer waters uses the form from which that cluster was begun, which needn't be its own lowest. Except under its clusters, a species is described below as it is with no outer waters.", "outer_waters": "The learned potential searched about 250 arrangements of the outer waters on that form, and B3LYP-D4 relaxed the whole of the likeliest cluster in which the solute keeps its protons and ligands. Its vibrations are from one-sided differences of DFT's forces, less the potential's estimate of their anharmonic error. A solute X has the chemical potential of X(H₂O)₁₂, less that of (H₂O)₁₂ at a twelfth of the liquid's concentration. One minimum so stands for the liquid's many arrangements. Bound waters may come off as it relaxes, which leaves more than 12 outer ones, and those further ones are subtracted at water's own chemical potential. The solute's conformation isn't searched again among the waters, so it may keep an inner hydrogen bond that they would really open. A free ligand, or an ion with only water's ligands, usually has the mean of two or three independent searches. Any CCSD(T) value with outer waters is ωB97M-V's, plus what CCSD(T) changes in the reaction without them, in which each proton is for this counted as H₃O⁺ less H₂O. There is none if a species has another form among the waters.", "free_energies": "All methods share the terms for nuclear motion: a rigid rotor with B3LYP-D4's unscaled harmonic vibrations, from differences of its forces, with Grimme's free-rotor entropy for modes under about 100 cm⁻¹. Small imaginary wavenumbers, which waters' nearly free turns often give, count as real. The terms include the spin's multiplicity and the symmetry number, which for a complex and its clusters is that of its donors on the nearest ideal polyhedron, halved if it's chiral and its ligand isn't. A linear complex has the whole molecule's, if that is larger. Other forms, conformers and orbital degeneracy aren't counted. Solutes are at 1 mol/L, and water is the pure liquid.", "stand_ins": "So it searched again, with a closed-shell element standing in for the centre, for the forms and outer waters of [PtCl₂(OH)₄]²⁻, and for the forms and outer waters of [PtCl₂(OH)₂]²⁻. DFT relaxed both results with the real element, and the second was taken if it was clearly lower or a new form.", "energies": "Final energies are single points by PySCF, in the def2-TZVPD basis with density fitting, in SMD's continuum of water at 25 °C, with SMD18's radii for Br and I and at least 2 Å for each metal. Elements past Kr have def2's scalar-relativistic core potentials, and there is no other relativity, no spin–orbit coupling and no counterpoise correction. The second continuum is C-PCM, with 1.2 times the van der Waals radii (1.32 Å for H, and at least 2.4 Å for metals) and no surface tensions. The values in a vacuum are on the same structures. There most ions with two or more negative charges don't bind their last electrons, which only the basis holds in. CCSD(T) is a composite estimate of its basis limit in a vacuum, with ωB97M-V's solvation energy added: Hartree–Fock in quadruple zeta, MP2's correlation extrapolated from triple and quadruple zeta (both by PySCF), and Psi4's DLPNO-CCSD(T) less its local MP2 in triple zeta, with its normal cut-offs, but for a tight one on pairs and looser ones on triples. The bases are jun-cc-pV(n+d)Z for H, B to F and Al to Cl, cc-pwCVnZ for the d block, and aug-cc-pwCVnZ less its highest diffuse shell for the heavier p block, with core potentials from Cu on. The d block's outer cores and the heavier p block's d shells are correlated, and other cores are frozen. On 14 small reactions of ours, the local approximation was 0.014 eV (0.6% of their mean size) from canonical CCSD(T) on average, and at most 0.04 eV (3%), and bound every complex a little too weakly.", "water": "With outer waters, a water molecule's chemical potential is the step from (H₂O)₁₂ to (H₂O)₁₃, by the means of about 16 searches of each. Without them, it's that of one molecule in the continuum, at 55.34 mol/L.", "electrons": "The electron is at the standard hydrogen electrode, with H₂ gas at 1 bar calculated in the same method.", "properties": "Charges, spins and Wiberg's bond orders are of ωB97M-V's orbitals in SMD, in intrinsic atomic orbitals that are built on the free atoms' Hartree–Fock orbitals. The frontier levels are that calculation's too, where the lowest empty one is often a diffuse state, and the dipole is about the centre of mass.", "tests": "Of 464 species that were searched again with twice the starts, 13 came out over 14 kJ/mol lower with outer waters, which is 2.5 powers of ten in a constant, and 13 as much higher. The largest fall was 25 kJ/mol. Of 925 searches of outer waters on ions that had several, 1 ended over 25 kJ/mol above their middle one, or the lower of two. Such a stray is left out, but wouldn't be noticed in a complex with a ligand, which nearly always has only one. In 189 reactions with no outer waters, ωB97M-V/def2-QZVPPD was 2.9 kJ/mol from the main method on average (4.2% of their free energies' mean size). In 189 reactions with no outer waters, ωB97M-V by Psi4 was 0.9 kJ/mol from the main method on average (1.3% of their free energies' mean size).", "runs": "The runs below include those on rival forms, whose warnings needn't apply to the forms that are used."}, "results": [{"model": "with 12 outer waters", "equation": "[PtCl₂(OH)₄]²⁻ + 2 H⁺ + 2 e⁻ ⇌ [PtCl₂(OH)₂]²⁻ + 2 H₂O", "known_error": "Against 76 potentials that were measured, or follow from measured constants, ωB97M-V's values with 12 outer waters were 0.20 V off on average (34% of their mean size), with a mean error of +0.12. The other methods' average misses were: PBE0-D3(BJ) 0.19, r²SCAN-D4 0.31, CCSD(T) 0.08 (on 12). Between like-charged cases that differ only in the ion or the ligand, the 104 changes were off by 35% of their measured mean size, and 96% of the 83 of 0.2 V or more had the right sign. Within one oxidation state, the 46 changes were off by 14% of their measured mean size, and 100% of the 35 of 0.2 V or more had the right sign. The check of ωB97M-V, whose marks were 0.3 V, 50% and 85%, was passed. For the 2 with this case's charges, the mean error was −0.12. For the 6 with this ligand, the mean error was +0.02, with a standard deviation of 0.19. Too few have this ion to give an error for those.", "scatter": "Independent searches of one solute's outer waters scatter by about 6 kJ/mol, which here is a standard deviation of about 0.04 in the value.", "standard potential against the hydrogen electrode, in V": {"ωB97M-V": 1.01, "PBE0-D3(BJ)": 1.03, "r²SCAN-D4": 0.73, "CCSD(T)": 0.97}, "agreement": "The 4 methods agree in sign, and span 0.30, or 30% of ωB97M-V's value. They share the structures and the model of the water, whose errors aren't in that spread."}, {"model": "with no outer waters", "equation": "[PtCl₂(OH)₄]²⁻ + 2 H⁺ + 2 e⁻ ⇌ [PtCl₂(OH)₂]²⁻ + 2 H₂O", "known_error": "Against 76 potentials that were measured, or follow from measured constants, ωB97M-V's values with no outer waters were 0.47 V off on average (83% of their mean size), with a mean error of +0.43. The other methods' average misses were: PBE0-D3(BJ) 0.36, r²SCAN-D4 0.27, LC-ωPBE-D3(BJ) 0.44, CCSD(T) 0.29 (on 12). Between like-charged cases that differ only in the ion or the ligand, the 104 changes were off by 29% of their measured mean size, and 99% of the 83 of 0.2 V or more had the right sign. Within one oxidation state, the 46 changes were off by 18% of their measured mean size, and 100% of the 35 of 0.2 V or more had the right sign. The check of ωB97M-V, whose marks were 0.3 V, 50% and 85%, was missed. For the 2 with this case's charges, the mean error was −0.19. For the 6 with this ligand, the mean error was +0.51, with a standard deviation of 0.38. Too few have this ion to give an error for those.", "standard potential against the hydrogen electrode, in V": {"ωB97M-V": 1.07, "PBE0-D3(BJ)": 1.03, "r²SCAN-D4": 0.76, "LC-ωPBE-D3(BJ)": 1.06, "CCSD(T)": 1.03}, "agreement": "The 5 methods agree in sign, and span 0.31, or 29% of ωB97M-V's value. They share the structures and the model of the water, whose errors aren't in that spread.", "in_another_continuum": {"ωB97M-V in C-PCM": 1.06}}], "change_per_unit_of_pH_V": -0.059, "free_energy's_parts_kJ_per_mol, with H₂ as the reductant": {"ωB97M-V energy in a vacuum": -145.0, "ωB97M-V SMD solvation": -55.7, "B3LYP-D4 nuclear motion, with spin and symmetry": -5.3, "total with no outer waters": -206.0, "ωB97M-V change to the model with outer waters": 11.0, "total with 12 outer waters": -195.0}, "species": [{"species": "[PtCl₂(OH)₄]²⁻", "spin": "singlet", "spins_tried": ["singlet"], "coordination_number": 6, "shape": "octahedral", "opposite_each_other": ["Cl and OH", "Cl and OH", "OH and OH"], "bonds_to_the_centre": [{"donor": "Cl", "B3LYP-D4_lengths_Å": [2.385, 2.387], "ωB97M-V_bond_orders": [0.44, 0.44]}, {"donor": "OH", "B3LYP-D4_lengths_Å": [2.011, 2.011, 2.028, 2.033], "ωB97M-V_bond_orders": [0.48, 0.49, 0.45, 0.45]}], "ωB97M-V_charges_e": {"Pt": 1.56, "Cl, on average": -0.61, "OH, on average": -0.59}, "most_positive_proton": {"on": "O", "ωB97M-V_charge_e": 0.374, "B3LYP-D4_bond_length_Å": 0.971}, "ωB97M-V_levels_eV": {"highest filled": -9.216, "lowest empty": 0.305}, "ωB97M-V_dipole_D": 2.41, "ωB97M-V_SMD_solvation_energy_kJ_per_mol": -829.4, "CCSD_T1_diagnostic": 0.0183, "B3LYP-D4_zero_point_energy_kJ_per_mol": 144.5, "symmetry_number": 2, "searched": {"relaxations by the learned potential": 528, "constitutions ranked by DFT": 12, "forms that DFT began to relax": 13}, "B3LYP-D4_harmonic_wavenumbers_cm⁻¹": "54 136 154 168 182 200 217 221 227 232 249 257 292 297 314 502 534 535 539 924 952 961 975 3740 3753 3765 3785", "B3LYP-D4_atoms_Å": "Pt 0.000 0.000 0.000; Cl -1.401 0.961 1.676; Cl -1.886 -0.427 -1.397; O 0.318 1.790 -0.898; O -0.183 -1.840 0.846; O 1.260 -0.817 -1.337; O 1.613 0.338 1.153; H 1.009 2.203 -0.356; H -1.111 -2.094 0.735; H 1.430 -0.093 -1.962; H 2.335 -0.027 0.616", "its_clusters_with_outer_waters": [{"hydrogen_bonds_given_to_the_outer_waters": 4, "hydrogen_bonds_taken_from_them": 8, "ωB97M-V_charge_on_them_e": -0.56, "B3LYP-D4_bonds_to_the_centre_Å": {"Cl": [2.37, 2.377], "OH": [2.014, 2.022, 2.028, 2.029]}, "ωB97M-V_chemical_potential_less_that_with_no_outer_waters_kJ_per_mol": -23.6}], "the_first_cluster's_B3LYP-D4_atoms_Å": "Pt 0.000 0.000 0.000; Cl -0.696 0.578 2.191; Cl -2.239 -0.457 -0.652; O -0.236 1.920 -0.608; O 0.315 -1.925 0.559; O 0.666 -0.491 -1.845; O 1.894 0.415 0.545; H 0.447 2.457 -0.160; H -0.428 -2.470 0.243; H 0.294 0.171 -2.457; H 2.509 -0.034 -0.077; O 3.969 -1.007 -0.803; H 3.398 -1.806 -0.893; H 4.434 -1.169 0.049; O -0.290 1.940 -3.287; H -1.249 2.086 -3.432; H -0.202 2.037 -2.301; O 2.834 -0.403 2.943; H 2.444 -0.054 2.097; H 2.324 -1.233 3.087; O 2.126 3.056 0.700; H 2.143 2.058 0.686; H 1.962 3.289 1.626; O 4.978 -1.693 1.750; H 4.279 -1.187 2.234; H 4.609 -2.601 1.704; O -2.678 2.948 -0.544; H -3.231 2.296 -0.088; H -1.756 2.557 -0.502; O 2.273 -3.188 -0.700; H 1.550 -2.682 -0.220; H 1.854 -3.421 -1.550; O -3.075 2.546 -3.248; H -3.005 2.689 -2.270; H -3.634 1.760 -3.343; O 0.346 -2.951 -2.760; H 0.194 -2.920 -3.715; H 0.431 -1.994 -2.460; O -1.639 -3.630 -0.962; H -2.127 -2.786 -0.942; H -0.969 -3.486 -1.672; O 1.380 -2.792 2.881; H 2.101 -3.353 2.528; H 0.920 -2.458 2.064; O 3.529 -4.113 1.518; H 3.798 -5.043 1.548; H 3.116 -3.974 0.631"}, {"species": "[PtCl₂(OH)₂]²⁻", "spin": "singlet", "spins_tried": ["singlet"], "coordination_number": 4, "shape": "square planar", "opposite_each_other": ["Cl and OH", "Cl and OH"], "bonds_to_the_centre": [{"donor": "Cl", "B3LYP-D4_lengths_Å": [2.367, 2.367], "ωB97M-V_bond_orders": [0.43, 0.43]}, {"donor": "OH", "B3LYP-D4_lengths_Å": [2.037, 2.037], "ωB97M-V_bond_orders": [0.45, 0.45]}], "ωB97M-V_charges_e": {"Pt": 0.66, "Cl, on average": -0.66, "OH, on average": -0.67}, "most_positive_proton": {"on": "O", "ωB97M-V_charge_e": 0.363, "B3LYP-D4_bond_length_Å": 0.969}, "ωB97M-V_levels_eV": {"highest filled": -7.981, "lowest empty": 0.973}, "ωB97M-V_dipole_D": 2.25, "ωB97M-V_SMD_solvation_energy_kJ_per_mol": -823.6, "CCSD_T1_diagnostic": 0.018, "B3LYP-D4_zero_point_energy_kJ_per_mol": 73.2, "symmetry_number": 2, "searched": {"relaxations by the learned potential": 264, "constitutions ranked by DFT": 7, "forms that DFT began to relax": 15}, "B3LYP-D4_harmonic_wavenumbers_cm⁻¹": "129 131 165 184 223 252 261 284 290 487 508 890 896 3768 3770", "B3LYP-D4_atoms_Å": "Pt 0.000 0.000 0.000; Cl 1.867 1.416 0.327; Cl 0.584 -1.518 1.721; O -1.651 -1.126 -0.395; O -0.619 1.220 -1.508; H -1.614 -1.870 0.226; H 0.046 1.923 -1.563", "its_clusters_with_outer_waters": [{"hydrogen_bonds_given_to_the_outer_waters": 1, "hydrogen_bonds_taken_from_them": 8, "ωB97M-V_charge_on_them_e": -0.56, "B3LYP-D4_bonds_to_the_centre_Å": {"Cl": [2.354, 2.366], "OH": [2.036, 2.045]}, "ωB97M-V_chemical_potential_less_that_with_no_outer_waters_kJ_per_mol": -30.6}], "the_first_cluster's_B3LYP-D4_atoms_Å": "Pt 0.000 0.000 0.000; Cl 1.788 1.513 -0.238; Cl 0.399 -0.295 2.313; O -1.608 -1.263 0.065; O -0.442 0.283 -1.967; H -1.649 -1.701 0.936; H 0.176 0.958 -2.289; O -0.022 -1.916 -3.402; H -0.568 -2.555 -2.896; H -0.173 -1.061 -2.902; O -1.944 2.122 2.250; H -1.424 2.744 1.689; H -1.309 1.407 2.438; O -2.106 4.060 -1.652; H -1.496 3.987 -0.889; H -2.407 3.132 -1.808; O -4.467 -0.996 2.681; H -4.224 -0.398 1.929; H -4.620 -0.404 3.432; O -2.061 -2.388 2.773; H -2.907 -1.883 2.824; H -1.367 -1.737 2.982; O 1.085 -4.221 -0.620; H 1.637 -3.678 -1.229; H 0.162 -4.013 -0.892; O -1.413 -3.371 -1.477; H -1.541 -2.553 -0.895; H -2.252 -3.854 -1.460; O 1.505 -3.377 1.967; H 1.336 -3.646 1.030; H 1.183 -2.459 2.025; O -2.888 1.422 -2.034; H -3.252 1.177 -1.157; H -1.991 0.986 -2.042; O 2.425 -2.555 -2.419; H 1.568 -2.306 -2.859; H 2.927 -3.034 -3.095; O -3.536 0.523 0.588; H -3.032 1.170 1.134; H -2.845 -0.164 0.356; O -0.384 3.716 0.575; H 0.346 3.107 0.327; H 0.049 4.497 0.953"}], "run_times": ["a search by a learned potential (OrbMol-v2, with a cheap continuum), with single points by B3LYP-D4 in C-PCM water in PySCF, 2 runs (3 to 11 atoms): 18 to 57 s each on 8 vCPUs (AMD EPYC, Intel Xeon).", "relaxation of the likeliest forms by B3LYP-D4 in C-PCM water, in PySCF, 5 runs (10 to 11 atoms): 48 to 257 s each on 8 vCPUs (AMD EPYC, Intel Xeon).", "a search by a learned potential (OrbMol-v2, with a cheap continuum), with single points and forces by B3LYP-D4 in C-PCM water in PySCF, 2 runs (10 to 14 atoms): 72 to 122 s each on 8 vCPUs (Intel Xeon).", "a search by a learned potential (OrbMol-v2, with a cheap continuum and a closed-shell stand-in for the centre), with single points and forces by B3LYP-D4 in C-PCM water in PySCF, 3 runs (10 to 11 atoms): 91 to 137 s each on 8 vCPUs (AMD EPYC, Intel Xeon).", "relaxation of the likeliest forms by B3LYP-D4 in C-PCM water, in PySCF (3 atoms): 17 s on 4 vCPUs (AMD EPYC).", "vibrations by B3LYP-D4 in C-PCM water, in PySCF, 3 runs (2 to 7 atoms): 5 to 102 s each on 4 vCPUs (AMD EPYC).", "def2-TZVPD single points in PySCF, in four functionals in SMD water, and in ωB97M-V also in C-PCM and a vacuum, 10 runs (2 to 11 atoms): 5 to 268 s each on 4 vCPUs (AMD EPYC).", "vibrations by B3LYP-D4 in C-PCM water, in PySCF (11 atoms): 93 s on 16 vCPUs (AMD EPYC).", "a search of outer waters by a learned potential (OrbMol-v2, with a cheap continuum), 2 runs (43 to 47 atoms): 567 to 888 s each on 32 vCPUs (AMD EPYC).", "relaxation with outer waters by B3LYP-D4 in C-PCM water, in PySCF, 4 runs (43 to 47 atoms): 718 to 1,080 s each on 16 vCPUs (AMD EPYC, Intel Xeon).", "a search of outer waters by a learned potential (OrbMol-v2, with a cheap continuum), with a closed-shell stand-in for the centre, 2 runs (43 to 47 atoms): 840 to 1,080 s each on 32 vCPUs (AMD EPYC).", "vibrations with outer waters by B3LYP-D4 in C-PCM water, in PySCF, 3 runs (43 to 47 atoms): 1,414 to 2,006 s each on 32 vCPUs (AMD EPYC).", "def2-TZVPD single points in PySCF, in three functionals in SMD water, 2 runs (43 to 47 atoms): 1,024 to 1,322 s each on 16 vCPUs (AMD EPYC).", "relaxation by B3LYP-D4 in C-PCM water, in PySCF (2 atoms): 17 s on 4 vCPUs (AMD EPYC)."]}